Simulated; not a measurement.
{"formula": "CaYAg2", "space_group": "P4/mmm", "property": "orbital make-up of the electronic states", "method": {"name": "r²SCAN, with Löwdin's projections of the states", "program": "our DFT code", "known_error": "In our tests on 61 crystals, our DFT code and VASP agreed within 0.05 eV on a centre and 1 point on a share nine times in ten, but another choice of orbitals often changes a share by 10 to 60% of itself, and typically moves a centre by 0.1 eV, or by 0.3 for an early metal's d and 0.7 for a metal's p."}, "notes": ["Our DFT code projects the states on free atoms' orbitals, made orthogonal by Löwdin's method, and our own script averages over energy, so counts and shares are approximate.", "A shell's centre is the mean energy of the middle 80% of its filled states, over all its element's atoms, and its marks are the means around their 10% and 90% points. Its count includes its share of the bonds, so a formally empty shell has one too.", "Energies are from the Fermi level, and states are counted down to −12 eV, or −17 for Y 4d. A shell may have gaps between its marks, so its centre is a mean and needn't be a level. Weight in a distant band can pull a mark far out, and the centre too.", "Densities of states are of both spins, and are converged to about 5%, except beside narrow peaks and in dips. Those at the Fermi level are averaged over about 0.1 eV, so beside a steep edge they take in its tail.", "The rest of the states lies in shells that aren't named, such as most elements' outer s, or in no orbital, as between the atoms. Most metals' empty p shells aren't projected on, so their neighbours' counts and shares take in part of that weight.", "The empty d shell of Ca is projected on for the shares, and not for the counts.", "The d shells of Ca and Y are wide enough to take in part of the neighbours' states, so their weight in the filled states and at the Fermi level can be too high."], "caution": "The crystal's structure or ground state is in some doubt; see the notes after the results.", "values": {"filled_shells": {"Y 4d": {"electrons_per_atom": 2.3, "centre_eV": -1.85, "lower_mark_eV": -5.3, "upper_mark_eV": -0.2}, "Ag 4d": {"electrons_per_atom": 9.8, "centre_eV": -5.12, "lower_mark_eV": -5.5, "upper_mark_eV": -4.7}}, "states_at_the_fermi_level_per_eV_per_atom": 0.68, "mean_states_per_eV_per_atom_in_ranges_from_the_fermi_level": {"−1.5 to 0 eV": 0.47, "−0.3 to 0 eV": 0.73, "0 to 0.3 eV": 0.64, "0 to 1.5 eV": 0.77}, "shares_at_the_fermi_level_percent": {"Y 4d": 38, "Ca 3d": 21, "Ag 4d": 4, "the rest": 37}, "states_at_the_fermi_level_per_eV_per_atom_of_its_element": {"Ca 3d": 0.57, "Y 4d": 1.04, "Ag 4d": 0.054}}, "structure": {"cell": {"a": 3.645, "c": 7.387}, "sites": [["Ca", "1a", 0, 0, 0], ["Y", "1b", 0, 0, 0.5], ["Ag", "2h", 0.5, 0.5, 0.2705]], "relaxed_in": "r²SCAN", "starting_structure": "a calculated one from the Alexandria database"}, "ground_state": {"method": "r²SCAN", "program": "our DFT code", "energy_above_hull_meV_per_atom": 13, "magnetic_order": "none"}, "notes_on_the_results": {"notes": ["Within 1.5 eV of the Fermi level the density of states, per eV and atom and averaged over about 0.1 eV, is highest (1.32) at +1.35 eV. It stays above half of that from +1.12 to +1.48 eV. Within 1.5 eV of the Fermi level it is lowest (0.21) at −1.45 eV.", "The remaining notes are on the crystal's structure and ground state.", "Learned potentials relaxed some other structures of this formula and put them higher, and DFT didn't calculate them, so one may still be lower."]}, "run_times": {"this_property": ["Our DFT code, r²SCAN single point with density of states, 2 runs (4 atoms, 500 k-points, 2,916-point k-mesh for the density of states): 20 to 29 s each on 4 vCPUs (AMD EPYC).", "Of these, the runs added for the analysis of the shells (methods run: r²SCAN) used 80 vCPU-seconds.", "Of these, the runs added for the analysis of the Fermi level (methods run: r²SCAN) used 1.9 vCPU-minutes.", "A calculation may also rest on runs that weren't added for it."]}}